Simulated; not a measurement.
{"material": "NiGa on AlGaAs₂(110)", "family": "semiconductors under one contact", "design": {"semiconductor": "AlGaAs2", "face": "(110)", "contact": "NiGa"}, "name": "NiGa on AlGaAs₂(110)", "semiconductor": "AlGaAs2", "semiconductor_face": "(110)", "contact": "NiGa", "contact_structure": "CsCl type", "contact_space_group": "Pm-3m", "spin": "none, so any magnetic order is left out", "terminating_element": null, "segregated_element": null, "method": "Periodic cells of alternating semiconductor and contact, each with two interfaces and its own orientation of the contact, which takes the strain. The learned potential PET-MAD chose each cell's endings and arrangement. Our DFT code then relaxed all but the semiconductor's middle in r²SCAN (PAW, 480 eV). A barrier joins r²SCAN's Fermi level to the bulk's HSE06 band edges through the electrostatic potential in that middle, with spin–orbit coupling in the valence edge. It and the interface energy are means of the cell's two interfaces. The interface energy is against the bulk semiconductor and the strained contact, whose strain energy is the learned potential's, at the chemical potentials given, which are in the middle of any range that is left free, and against the pure element for any added atoms. That with no reservoir has each cell at the potentials that favour it least, of those that the two crystals allow with the difference between the two mixed elements held as given. A relaxation has settled once its forces are under 0.12 eV/Å and the next step promises under 0.03 eV, or once they are under 0.35 eV/Å and two steps have gained under 0.03 eV.", "check_against_measurements": {"summary": "The calculated electron barriers were compared with 84 published values, for cleanly laid metals and a few silicides on 16 semiconductors, and their difference between two semiconductors under one contact was 0.42 eV off (root mean square), or 0.38 eV without two partly finished cases. Diamond, SiC, GaN and ZnO were then set aside, as their barriers had been 0.6 to 1.2 eV off in separate checks of changing the contact, and on the other eleven it was 0.30 eV off, against 0.58 eV for predicting none, with barriers that were 0.16 eV too low on average, and nearly 0.4 eV on ZnS, ZnTe and CdTe. The difference between two contacts on one III–V crystal was worse than predicting none, and so was that between two nitrides or other such compounds on Si or Ge. On Ge, counting a later comparison, six of the seven contacts that were calculated under 0.35 eV measure 0.49 to 0.60. The ordered alloys, InAs, GaSb, AlSb, AlP, BP, BAs, BeTe, CdSe, the polar faces of CdS, compound contacts on any of these but Si and Ge, hole barriers, interface energies and the effect of changing the face are unchecked.", "properties": {"electron barrier": {"bar": "missed, with an error in a change of 0.42 eV, against a bar of 0.40 and 1.50 for predicting no change, once two partly finished cases are counted", "least_change_taken_as_resolved": "0.45 eV"}}, "failed": {"a barrier's change between two contacts on one III–V crystal": "an error in a change of 0.22 eV, against a bar of 0.40 and 0.17 for predicting no change", "a barrier's change between two nitrides or other such compounds on Si or Ge": "an error in a change of 0.36 eV, against a bar of 0.40 and 0.26 for predicting no change"}}, "notes": ["arsenic's chemical potential is against its layers as r²SCAN relaxed them, which lie much further apart than in grey arsenic", "every interface is clean and at 0 K; the search lets the outer 3 to 4 Å of each crystal mix, which for a reactive metal can take up most or all of the contact, as that may be only 11 Å thick", "the search is short and can miss the lowest arrangement, and the barriers have no image lowering or band bending", "the k-mesh is shifted to leave out the zone's centre, so states at a band's very edge aren't sampled; a negative barrier means that the Fermi level lies in the band, and its size is rough", "VASP supplied the band edges' small steps from the k-mesh to the true extrema, and the spin–orbit shift", "the two mixed elements' chemical potentials differ as the energies of formation of AlAs and GaAs do, or as nearly as the contact allows", "AlGaAs₂ is an ordered crystal, which stands for the alloy with equal parts", "a parent compound's calculated gap is 0.2 to 0.4 eV too narrow, so this crystal's is probably narrower than the real alloy's"], "electron_barrier_eV": 0.91, "hole_barrier_eV": 0.83, "hse06_band_gap_eV": 1.74, "interface_energy_J_per_m2": 1.02, "interface_energy_with_no_reservoir_J_per_m2": 1.19, "values_are": "means over the cells", "cells_without_a_result": 0, "barrier_standard_error_eV": 0.08, "barrier_standard_error_is": "from the 0.14 eV by which such a contact's cells usually scatter", "chemical_potentials_against_the_elements_eV": {"Al": -0.71, "Ga": -0.36, "As": -0.54, "Ni": -0.36}, "cells": [{"contact_face": "(100)", "contact_strains_percent": [4.6, -1.6], "area_angstrom2": 68.3, "formula": "Al21As45Ga64Ni32", "electron_barrier_eV": 1.06, "hole_barrier_eV": 0.68, "interface_energy_J_per_m2": 1.03, "k_mesh": [6, 2, 1], "largest_force_eV_per_angstrom": 0.064, "relaxation_settled": true, "thickest_mixed_layer_angstrom": 0.0, "contact_atoms": 72, "contact_atoms_over_3.6_angstrom_from_the_semiconductors": 56, "structure_from_the_learned_potential": {"lattice_angstrom": [[0.0, 5.667, 0.0], [-12.044, 0.0, 0.0], [-5.036, -0.013, 43.992]], "species": ["Ga", "Ga", "Ga", "Ga", "Ga", "Ga", "Ga", "Ga", "Ni", "Ni", "Ni", "Ni", "Ni", "Ni", "Ni", "Ni", "Ga", "Ga", "Ga", "Ga", "Ga", "Ga", "Ga", "Ga", "As", "Ga", "Ga", "Ga", "As", "As", "Al", "Al", "Al", "As", "As", "As", "As", "As", "As", "Ga", "Ga", "Ga", "Al", "Al", "Al", "As", "As", "As", "Ga", "As", "Ga", "As", "Ga", "As", "Al", "Al", "Al", "As", "As", "As", "Ga", "As", "Ga", "As", "Ga", "As", "Al", "Al", "Al", "As", "As", "As", "Ga", "As", "Ga", "As", "Ga", "As", "Al", "Al", "Al", "As", "As", "As", "Ga", "As", "Ga", "As", "Ga", "As", "As", "As", "As", "Al", "Al", "Al", "Ga", "Ga", "Ga", "As", "As", "As", "As", "As", "As", "Al", "Al", "Al", "As", "As", "Ga", "Ga", "Ga", "As", "Ga", "Ga", "Ga", "Ga", "Ga", "Ga", "Ga", "Ga", "Ni", "Ni", "Ni", "Ni", "Ni", "Ni", "Ni", "Ni", "Ga", "Ga", "Ga", "Ga", "Ga", "Ga", "Ga", "Ga", "Ni", "Ni", "Ni", "Ni", "Ni", "Ni", "Ni", "Ni", "Ga", "Ga", "Ga", "Ga", "Ga", "Ga", "Ga", "Ga", "Ni", "Ni", "Ni", "Ni", "Ni", "Ni", "Ni", "Ni"], "cartesian_positions_angstrom": [[-7.536, 1.954, -19.219], [-4.501, 1.955, -19.212], [-10.505, 1.948, -19.207], [-1.532, 1.946, -19.199], [-4.466, 4.789, -19.179], [-7.572, 4.792, -19.186], [-1.492, 4.782, -19.162], [-10.545, 4.782, -19.168], [-6.02, 0.516, -17.872], [-6.023, 3.421, -17.848], [0.004, 3.293, -17.818], [0.006, 0.588, -17.81], [-9.05, 0.546, -17.784], [-2.994, 0.546, -17.775], [-3.009, 3.363, -17.716], [-9.029, 3.365, -17.724], [-7.434, 1.952, -16.429], [-4.61, 1.954, -16.425], [-1.407, 4.771, -16.347], [-10.628, 4.771, -16.344], [-1.527, 1.989, -16.322], [-10.505, 1.991, -16.324], [-7.519, 4.743, -16.317], [-4.528, 4.741, -16.312], [-6.016, 1.646, -14.159], [0.006, 5.424, -14.101], [-7.97, 5.635, -14.076], [-4.063, 5.633, -14.075], [-1.954, 1.333, -13.998], [-10.075, 1.336, -14.0], [-6.019, 2.904, -12.055], [-2.011, 2.826, -12.044], [-10.027, 2.826, -12.045], [-8.031, 4.268, -12.039], [-4.006, 4.267, -12.037], [0.003, 4.177, -12.01], [-6.018, 1.424, -10.074], [-10.026, 1.418, -10.037], [-2.009, 1.418, -10.036], [0.004, 5.669, -10.04], [-4.011, 5.668, -10.02], [-8.026, 5.667, -10.021], [-6.021, 2.819, -8.04], [-10.038, 2.832, -8.027], [-2.005, 2.832, -8.027], [0.001, 4.243, -8.03], [-4.019, 4.235, -8.025], [-8.023, 4.235, -8.025], [-8.029, 0.0, -6.022], [-10.037, 1.422, -6.022], [-4.015, 0.0, -6.022], [-6.022, 1.422, -6.022], [0.0, 0.0, -6.022], [-2.007, 1.422, -6.022], [-10.037, 2.833, -4.015], [-6.022, 2.833, -4.015], [-2.007, 2.833, -4.015], [-8.029, 4.245, -4.015], [-4.015, 4.245, -4.015], [0.0, 4.245, -4.015], [-8.029, 0.0, -2.007], [-10.037, 1.422, -2.007], [-4.015, 0.0, -2.007], [-6.022, 1.422, -2.007], [0.0, 0.0, -2.007], [-2.007, 1.422, -2.007], [-10.037, 2.833, 0.0], [-6.022, 2.833, 0.0], [-2.007, 2.833, 0.0], [-8.029, 4.245, 0.0], [-4.015, 4.245, 0.0], [0.0, 4.245, 0.0], [-8.029, 0.0, 2.007], [-10.037, 1.422, 2.007], [-4.015, 0.0, 2.007], [-6.022, 1.422, 2.007], [0.0, 0.0, 2.007], [-2.007, 1.422, 2.007], [-10.037, 2.833, 4.015], [-6.022, 2.833, 4.015], [-2.007, 2.833, 4.015], [-8.029, 4.245, 4.015], [-4.015, 4.245, 4.015], [0.0, 4.245, 4.015], [-8.029, 0.0, 6.022], [-10.037, 1.422, 6.022], [-4.015, 0.0, 6.022], [-6.022, 1.422, 6.022], [0.0, 0.0, 6.022], [-2.007, 1.422, 6.022], [-4.013, 4.234, 8.026], [-0.01, 4.234, 8.026], [-8.033, 4.242, 8.031], [-6.028, 2.832, 8.027], [-10.039, 2.832, 8.027], [-2.011, 2.818, 8.04], [-4.02, 5.665, 10.022], [-0.005, 5.664, 10.023], [-8.035, 5.667, 10.041], [-10.048, 1.415, 10.035], [-6.021, 1.416, 10.036], [-2.012, 1.421, 10.074], [-8.04, 4.175, 12.009], [-4.028, 4.263, 12.039], [-12.048, 4.26, 12.039], [-10.052, 2.821, 12.043], [-6.025, 2.826, 12.042], [-2.017, 2.896, 12.057], [-6.078, 1.334, 13.996], [-9.998, 1.327, 13.999], [-0.057, 5.627, 14.073], [-3.979, 5.63, 14.073], [-8.036, 5.417, 14.099], [-2.017, 1.632, 14.158], [-0.525, 4.729, 16.308], [-3.52, 4.728, 16.309], [-6.513, 1.972, 16.323], [-9.577, 1.976, 16.326], [-6.637, 4.754, 16.337], [-9.456, 4.757, 16.349], [-0.607, 1.937, 16.426], [-3.432, 1.94, 16.429], [-11.061, 3.349, 17.724], [-5.037, 3.35, 17.72], [-11.039, 0.531, 17.781], [-5.05, 0.53, 17.774], [-8.049, 0.574, 17.809], [-8.044, 3.277, 17.818], [-2.018, 3.408, 17.846], [-2.022, 0.502, 17.868], [-6.549, 4.769, 19.158], [-9.541, 4.767, 19.165], [-3.573, 4.776, 19.176], [-0.468, 4.778, 19.184], [-9.58, 1.933, 19.203], [-6.508, 1.931, 19.198], [-0.504, 1.94, 19.215], [-3.539, 1.94, 19.209], [-5.046, 3.361, 20.599], [-2.026, 3.371, 20.59], [-11.045, 3.359, 20.612], [-8.043, 3.346, 20.586], [-5.046, 0.512, 20.612], [-2.027, 0.51, 20.607], [-11.044, 0.517, 20.626], [-8.043, 0.522, 20.601], [-6.539, 4.766, 21.994], [-3.542, 4.767, 21.997], [-0.517, 4.769, 21.994], [-9.536, 4.767, 21.992], [-6.538, 1.94, 21.994], [-3.534, 1.942, 21.985], [-0.517, 1.943, 21.994], [-9.543, 1.942, 22.004], [-5.038, 3.348, 23.402], [-2.036, 3.361, 23.377], [-11.055, 3.372, 23.399], [-8.033, 3.362, 23.39], [-5.038, 0.523, 23.39], [-2.036, 0.518, 23.365], [-11.053, 0.51, 23.383], [-8.034, 0.513, 23.378]]}, "structure_relaxed_in_r2scan": {"lattice_angstrom": [[0.0, 5.667, 0.0], [-12.044, 0.0, 0.0], [-5.036, -0.013, 43.955]], "species": ["Ga", "Ga", "Ga", "Ga", "Ga", "Ga", "Ga", "Ga", "Ni", "Ni", "Ni", "Ni", "Ni", "Ni", "Ni", "Ni", "Ga", "Ga", "Ga", "Ga", "Ga", "Ga", "Ga", "Ga", "As", "Ga", "Ga", "Ga", "As", "As", "Al", "Al", "Al", "As", "As", "As", "As", "As", "As", "Ga", "Ga", "Ga", "Al", "Al", "Al", "As", "As", "As", "Ga", "As", "Ga", "As", "Ga", "As", "Al", "Al", "Al", "As", "As", "As", "Ga", "As", "Ga", "As", "Ga", "As", "Al", "Al", "Al", "As", "As", "As", "Ga", "As", "Ga", "As", "Ga", "As", "Al", "Al", "Al", "As", "As", "As", "Ga", "As", "Ga", "As", "Ga", "As", "As", "As", "As", "Al", "Al", "Al", "Ga", "Ga", "Ga", "As", "As", "As", "As", "As", "As", "Al", "Al", "Al", "As", "As", "Ga", "Ga", "Ga", "As", "Ga", "Ga", "Ga", "Ga", "Ga", "Ga", "Ga", "Ga", "Ni", "Ni", "Ni", "Ni", "Ni", "Ni", "Ni", "Ni", "Ga", "Ga", "Ga", "Ga", "Ga", "Ga", "Ga", "Ga", "Ni", "Ni", "Ni", "Ni", "Ni", "Ni", "Ni", "Ni", "Ga", "Ga", "Ga", "Ga", "Ga", "Ga", "Ga", "Ga", "Ni", "Ni", "Ni", "Ni", "Ni", "Ni", "Ni", "Ni"], "cartesian_positions_angstrom": [[-7.55, 1.96, -19.215], [-4.488, 1.964, -19.203], [-10.47, 1.95, -19.197], [-1.563, 1.946, -19.184], [-4.434, 4.794, -19.172], [-7.596, 4.797, -19.176], [-1.502, 4.784, -19.153], [-10.536, 4.782, -19.163], [-6.016, 0.511, -17.896], [-6.02, 3.461, -17.861], [0.008, 3.237, -17.843], [0.009, 0.608, -17.815], [-9.049, 0.553, -17.74], [-2.986, 0.55, -17.723], [-3.001, 3.37, -17.681], [-9.028, 3.369, -17.692], [-7.406, 1.972, -16.471], [-4.628, 1.974, -16.463], [-1.368, 4.747, -16.373], [-10.656, 4.75, -16.388], [-1.522, 2.003, -16.312], [-10.511, 2.005, -16.318], [-7.495, 4.751, -16.332], [-4.546, 4.749, -16.325], [-6.02, 1.658, -14.153], [-0.003, 5.403, -14.095], [-7.94, 5.62, -14.082], [-4.095, 5.619, -14.078], [-1.962, 1.312, -13.995], [-10.077, 1.308, -14.003], [-6.019, 2.907, -12.045], [-2.009, 2.815, -12.046], [-10.03, 2.813, -12.051], [-8.039, 4.268, -12.03], [-4.0, 4.269, -12.025], [0.003, 4.175, -11.994], [-6.02, 1.426, -10.067], [-10.027, 1.418, -10.034], [-2.012, 1.418, -10.032], [0.003, 5.672, -10.039], [-4.012, 5.673, -10.016], [-8.028, 5.672, -10.019], [-6.021, 2.824, -8.04], [-10.038, 2.836, -8.03], [-2.004, 2.837, -8.029], [0.002, 4.251, -8.029], [-4.017, 4.242, -8.023], [-8.025, 4.242, -8.024], [-8.029, 0.0, -6.022], [-10.037, 1.422, -6.022], [-4.015, 0.0, -6.022], [-6.022, 1.422, -6.022], [0.0, 0.0, -6.022], [-2.007, 1.422, -6.022], [-10.037, 2.833, -4.015], [-6.022, 2.833, -4.015], [-2.007, 2.833, -4.015], [-8.029, 4.245, -4.015], [-4.015, 4.245, -4.015], [0.0, 4.245, -4.015], [-8.029, 0.0, -2.007], [-10.037, 1.422, -2.007], [-4.015, 0.0, -2.007], [-6.022, 1.422, -2.007], [0.0, 0.0, -2.007], [-2.007, 1.422, -2.007], [-10.037, 2.833, 0.0], [-6.022, 2.833, 0.0], [-2.007, 2.833, 0.0], [-8.029, 4.245, 0.0], [-4.015, 4.245, 0.0], [0.0, 4.245, 0.0], [-8.029, 0.0, 2.007], [-10.037, 1.422, 2.007], [-4.015, 0.0, 2.007], [-6.022, 1.422, 2.007], [0.0, 0.0, 2.007], [-2.007, 1.422, 2.007], [-10.037, 2.833, 4.015], [-6.022, 2.833, 4.015], [-2.007, 2.833, 4.015], [-8.029, 4.245, 4.015], [-4.015, 4.245, 4.015], [0.0, 4.245, 4.015], [-8.029, 0.0, 6.022], [-10.037, 1.422, 6.022], [-4.015, 0.0, 6.022], [-6.022, 1.422, 6.022], [0.0, 0.0, 6.022], [-2.007, 1.422, 6.022], [-4.013, 4.24, 8.024], [-0.006, 4.241, 8.024], [-8.032, 4.25, 8.029], [-6.026, 2.835, 8.03], [-10.037, 2.835, 8.031], [-2.009, 2.823, 8.042], [-4.018, 5.671, 10.019], [-0.002, 5.669, 10.022], [-8.033, 5.669, 10.041], [-10.047, 1.416, 10.036], [-6.018, 1.416, 10.034], [-2.01, 1.423, 10.069], [-8.034, 4.172, 11.997], [-4.029, 4.267, 12.028], [-12.035, 4.262, 12.032], [-10.043, 2.806, 12.056], [-6.021, 2.814, 12.048], [-2.012, 2.902, 12.05], [-6.067, 1.314, 13.999], [-9.996, 1.298, 14.01], [-0.09, 5.61, 14.086], [-3.938, 5.616, 14.083], [-8.02, 5.397, 14.1], [-2.009, 1.649, 14.158], [-0.543, 4.74, 16.336], [-3.496, 4.738, 16.33], [-6.516, 1.991, 16.319], [-9.572, 1.995, 16.326], [-6.673, 4.735, 16.373], [-9.431, 4.739, 16.4], [-0.634, 1.961, 16.475], [-3.414, 1.962, 16.474], [-11.06, 3.355, 17.701], [-5.04, 3.361, 17.691], [-11.036, 0.542, 17.748], [-5.056, 0.537, 17.731], [-8.048, 0.596, 17.822], [-8.044, 3.227, 17.849], [-2.018, 3.451, 17.867], [-2.022, 0.498, 17.902], [-6.539, 4.772, 19.16], [-9.549, 4.77, 19.172], [-3.605, 4.782, 19.18], [-0.444, 4.786, 19.186], [-9.613, 1.938, 19.204], [-6.477, 1.934, 19.193], [-0.492, 1.948, 19.223], [-3.552, 1.952, 19.211], [-5.049, 3.358, 20.597], [-2.024, 3.38, 20.549], [-11.047, 3.371, 20.615], [-8.036, 3.342, 20.541], [-5.047, 0.527, 20.606], [-2.031, 0.504, 20.578], [-11.036, 0.516, 20.629], [-8.04, 0.543, 20.558], [-6.538, 4.769, 21.983], [-3.558, 4.767, 21.984], [-0.516, 4.771, 21.982], [-9.518, 4.767, 21.982], [-6.538, 1.945, 21.982], [-3.528, 1.952, 21.977], [-0.516, 1.95, 21.983], [-9.547, 1.952, 21.988], [-5.039, 3.342, 23.423], [-2.029, 3.371, 23.35], [-11.052, 3.379, 23.416], [-8.026, 3.358, 23.368], [-5.036, 0.543, 23.408], [-2.039, 0.514, 23.337], [-11.045, 0.503, 23.387], [-8.028, 0.527, 23.36]]}}, {"contact_face": "(110)", "contact_strains_percent": [-1.4, -1.6], "area_angstrom2": 68.3, "formula": "Al21As39Ga60Ni39", "electron_barrier_eV": 0.8, "hole_barrier_eV": 0.94, "interface_energy_J_per_m2": 1.01, "k_mesh": [4, 4, 1], "largest_force_eV_per_angstrom": 0.087, "relaxation_settled": true, "thickest_mixed_layer_angstrom": 0.0, "contact_atoms": 81, "contact_atoms_over_3.6_angstrom_from_the_semiconductors": 60, "structure_from_the_learned_potential": {"lattice_angstrom": [[4.015, 5.667, 0.0], [-8.029, 5.667, 0.0], [-0.238, 2.847, 40.769]], "species": ["Ga", "Ga", "Ga", "Ga", "Ga", "Ni", "Ga", "Ni", "Ni", "Ni", "Ni", "Ni", "Ni", "Ni", "Ga", "Ni", "Ni", "Ga", "Ga", "Ga", "Ga", "Ga", "Al", "Al", "As", "As", "Al", "As", "As", "As", "As", "Ga", "Ga", "Ga", "Al", "Al", "Al", "As", "As", "As", "Ga", "As", "Ga", "As", "Ga", "As", "Al", "Al", "Al", "As", "As", "As", "Ga", "As", "Ga", "As", "Ga", "As", "Al", "Al", "Al", "As", "As", "As", "Ga", "As", "Ga", "As", "Ga", "As", "Al", "Al", "Al", "As", "As", "As", "Ga", "As", "Ga", "As", "Ga", "As", "As", "As", "As", "Al", "Al", "Al", "Ga", "Ga", "Ga", "As", "As", "As", "As", "As", "Al", "As", "Al", "Al", "Ga", "Ga", "Ga", "Ga", "Ni", "Ga", "Ni", "Ni", "Ni", "Ga", "Ni", "Ni", "Ni", "Ni", "Ni", "Ni", "Ni", "Ga", "Ga", "Ga", "Ga", "Ga", "Ga", "Ni", "Ga", "Ni", "Ga", "Ni", "Ga", "Ni", "Ga", "Ni", "Ga", "Ni", "Ga", "Ni", "Ga", "Ni", "Ga", "Ni", "Ga", "Ni", "Ga", "Ni", "Ga", "Ni", "Ga", "Ni", "Ga", "Ni", "Ga", "Ni", "Ga", "Ni", "Ga", "Ni", "Ga", "Ni", "Ga"], "cartesian_positions_angstrom": [[-4.755, 7.622, -16.338], [-2.022, 8.52, -16.294], [-7.45, 6.632, -16.248], [-0.823, 4.735, -16.201], [1.974, 5.691, -16.184], [-1.435, 2.378, -16.379], [-3.391, 3.809, -16.084], [1.172, 3.338, -16.299], [-3.996, 9.94, -16.255], [-2.788, 6.156, -16.261], [-0.017, 7.105, -16.154], [-5.385, 5.256, -16.128], [-6.018, 7.261, -14.319], [-3.384, 8.084, -14.316], [2.617, 3.974, -14.312], [0.473, 5.165, -14.245], [-0.903, 9.01, -14.207], [-0.145, 2.665, -14.249], [1.365, 7.422, -14.147], [-1.443, 6.605, -14.151], [-2.833, 10.649, -14.092], [-4.107, 5.805, -13.991], [-2.086, 8.447, -12.145], [-6.073, 8.237, -12.136], [0.124, 4.321, -12.068], [-3.952, 4.205, -12.07], [-1.878, 2.888, -11.983], [-4.076, 9.914, -11.959], [-2.018, 7.073, -10.106], [2.026, 7.12, -10.021], [-6.022, 7.049, -10.02], [0.019, 5.717, -10.032], [-4.032, 5.652, -10.025], [-4.036, 11.351, -9.97], [-2.01, 8.473, -8.056], [-6.024, 8.501, -8.025], [-1.996, 2.849, -8.008], [0.008, 4.257, -8.048], [-4.018, 4.224, -8.034], [-4.012, 9.886, -8.015], [-4.015, 5.667, -6.022], [-2.007, 7.089, -6.022], [4.015, 5.667, -6.022], [-6.022, 7.089, -6.022], [0.0, 5.667, -6.022], [-2.007, 1.422, -6.022], [-2.007, 8.5, -4.015], [2.007, 2.833, -4.015], [-2.007, 2.833, -4.015], [-4.015, 4.245, -4.015], [-4.015, 9.911, -4.015], [0.0, 4.245, -4.015], [-4.015, 5.667, -2.007], [-2.007, 7.089, -2.007], [4.015, 5.667, -2.007], [-6.022, 7.089, -2.007], [0.0, 5.667, -2.007], [-2.007, 1.422, -2.007], [-2.007, 8.5, 0.0], [-6.022, 8.5, 0.0], [-2.007, 2.833, 0.0], [-4.015, 4.245, 0.0], [-4.015, 9.911, 0.0], [0.0, 4.245, 0.0], [-4.015, 5.667, 2.007], [-2.007, 7.089, 2.007], [4.015, 5.667, 2.007], [-6.022, 7.089, 2.007], [0.0, 5.667, 2.007], [-2.007, 1.422, 2.007], [-2.007, 8.5, 4.015], [-6.022, 8.5, 4.015], [-2.007, 2.833, 4.015], [-4.015, 4.245, 4.015], [-4.015, 9.911, 4.015], [0.0, 4.245, 4.015], [-4.015, 5.667, 6.022], [-2.007, 7.089, 6.022], [4.015, 5.667, 6.022], [-6.022, 7.089, 6.022], [0.0, 5.667, 6.022], [-2.007, 1.422, 6.022], [-4.023, 4.217, 8.012], [-0.009, 4.224, 8.044], [-4.013, 9.922, 8.04], [-6.017, 8.516, 8.007], [-2.018, 8.494, 8.027], [-2.018, 2.809, 8.053], [-4.046, 5.677, 9.964], [-0.004, 5.66, 10.032], [-4.006, 11.383, 10.015], [-2.013, 7.033, 10.023], [-6.018, 7.113, 10.017], [1.995, 7.084, 10.112], [-4.136, 4.237, 11.954], [-3.899, 9.967, 12.002], [-5.909, 8.543, 11.989], [0.008, 4.197, 12.101], [-2.156, 2.78, 12.152], [-2.088, 8.224, 12.134], [-0.292, 5.85, 14.026], [-3.016, 4.998, 14.103], [2.325, 6.633, 14.144], [-6.92, 7.39, 14.153], [-3.8, 10.808, 14.214], [-4.343, 8.312, 14.263], [0.397, 8.174, 14.283], [-1.025, 3.338, 14.241], [1.647, 4.222, 14.231], [-1.654, 9.668, 14.342], [-2.193, 7.273, 14.322], [-1.632, 5.284, 16.154], [-0.285, 1.418, 16.205], [1.007, 6.152, 16.273], [-4.237, 4.304, 16.268], [-3.035, 9.005, 16.342], [-5.716, 8.073, 16.36], [-6.3, 5.71, 16.219], [-2.273, 2.862, 16.293], [2.993, 4.74, 16.266], [0.322, 3.806, 16.259], [-3.684, 6.657, 16.265], [-0.944, 7.636, 16.356], [0.394, 8.086, 18.374], [-2.962, 4.78, 18.312], [-3.639, 10.881, 18.299], [1.004, 1.905, 18.355], [-2.325, 7.138, 18.38], [-1.635, 9.484, 18.34], [-0.983, 3.337, 18.379], [-0.325, 5.71, 18.298], [1.67, 4.274, 18.333], [2.385, 6.636, 18.3], [-4.993, 6.167, 18.327], [-4.336, 8.534, 18.382], [1.037, 6.17, 20.341], [-2.314, 2.867, 20.432], [-2.972, 9.01, 20.449], [-6.322, 5.704, 20.38], [-1.653, 5.237, 20.351], [-0.974, 7.592, 20.429], [-0.31, 1.445, 20.415], [0.348, 3.811, 20.403], [-5.669, 8.071, 20.422], [3.047, 4.759, 20.373], [-4.324, 4.28, 20.394], [-3.658, 6.65, 20.405], [1.691, 4.3, 22.408], [2.366, 6.649, 22.462], [-2.352, 7.116, 22.502], [-1.622, 9.476, 22.504], [-0.98, 3.332, 22.487], [-0.32, 5.708, 22.398], [-3.629, 10.912, 22.426], [1.062, 1.943, 22.48], [-4.975, 6.18, 22.437], [-4.342, 8.537, 22.488], [0.369, 8.05, 22.501], [-3.011, 4.745, 22.438]]}, "structure_relaxed_in_r2scan": {"lattice_angstrom": [[4.015, 5.667, 0.0], [-8.029, 5.667, 0.0], [-0.22, 2.823, 40.779]], "species": ["Ga", "Ga", "Ga", "Ga", "Ga", "Ni", "Ga", "Ni", "Ni", "Ni", "Ni", "Ni", "Ni", "Ni", "Ga", "Ni", "Ni", "Ga", "Ga", "Ga", "Ga", "Ga", "Al", "Al", "As", "As", "Al", "As", "As", "As", "As", "Ga", "Ga", "Ga", "Al", "Al", "Al", "As", "As", "As", "Ga", "As", "Ga", "As", "Ga", "As", "Al", "Al", "Al", "As", "As", "As", "Ga", "As", "Ga", "As", "Ga", "As", "Al", "Al", "Al", "As", "As", "As", "Ga", "As", "Ga", "As", "Ga", "As", "Al", "Al", "Al", "As", "As", "As", "Ga", "As", "Ga", "As", "Ga", "As", "As", "As", "As", "Al", "Al", "Al", "Ga", "Ga", "Ga", "As", "As", "As", "As", "As", "Al", "As", "Al", "Al", "Ga", "Ga", "Ga", "Ga", "Ni", "Ga", "Ni", "Ni", "Ni", "Ga", "Ni", "Ni", "Ni", "Ni", "Ni", "Ni", "Ni", "Ga", "Ga", "Ga", "Ga", "Ga", "Ga", "Ni", "Ga", "Ni", "Ga", "Ni", "Ga", "Ni", "Ga", "Ni", "Ga", "Ni", "Ga", "Ni", "Ga", "Ni", "Ga", "Ni", "Ga", "Ni", "Ga", "Ni", "Ga", "Ni", "Ga", "Ni", "Ga", "Ni", "Ga", "Ni", "Ga", "Ni", "Ga", "Ni", "Ga", "Ni", "Ga"], "cartesian_positions_angstrom": [[-4.76, 7.613, -16.32], [-2.019, 8.516, -16.295], [-7.455, 6.62, -16.242], [-0.832, 4.729, -16.173], [1.983, 5.688, -16.158], [-1.436, 2.386, -16.406], [-3.419, 3.793, -16.127], [1.186, 3.321, -16.35], [-4.002, 9.925, -16.279], [-2.8, 6.14, -16.225], [-0.025, 7.082, -16.134], [-5.401, 5.26, -16.118], [-6.048, 7.25, -14.301], [-3.375, 8.052, -14.333], [2.62, 3.946, -14.336], [0.487, 5.16, -14.22], [-0.873, 8.983, -14.212], [-0.146, 2.686, -14.291], [1.37, 7.453, -14.179], [-1.445, 6.589, -14.143], [-2.837, 10.599, -14.112], [-4.125, 5.784, -13.999], [-2.087, 8.456, -12.152], [-6.055, 8.267, -12.127], [0.126, 4.293, -12.035], [-3.965, 4.212, -12.042], [-1.902, 2.894, -11.989], [-4.072, 9.918, -11.933], [-2.01, 7.087, -10.094], [2.019, 7.124, -10.009], [-6.012, 7.062, -10.004], [0.013, 5.714, -10.032], [-4.022, 5.664, -10.021], [-4.026, 11.372, -9.969], [-2.008, 8.485, -8.057], [-6.019, 8.51, -8.028], [-1.997, 2.855, -8.014], [0.01, 4.265, -8.037], [-4.016, 4.237, -8.025], [-4.009, 9.906, -8.01], [-4.015, 5.667, -6.022], [-2.007, 7.089, -6.022], [4.015, 5.667, -6.022], [-6.022, 7.089, -6.022], [0.0, 5.667, -6.022], [-2.007, 1.422, -6.022], [-2.007, 8.5, -4.015], [2.007, 2.833, -4.015], [-2.007, 2.833, -4.015], [-4.015, 4.245, -4.015], [-4.015, 9.911, -4.015], [0.0, 4.245, -4.015], [-4.015, 5.667, -2.007], [-2.007, 7.089, -2.007], [4.015, 5.667, -2.007], [-6.022, 7.089, -2.007], [0.0, 5.667, -2.007], [-2.007, 1.422, -2.007], [-2.007, 8.5, 0.0], [-6.022, 8.5, 0.0], [-2.007, 2.833, 0.0], [-4.015, 4.245, 0.0], [-4.015, 9.911, 0.0], [0.0, 4.245, 0.0], [-4.015, 5.667, 2.007], [-2.007, 7.089, 2.007], [4.015, 5.667, 2.007], [-6.022, 7.089, 2.007], [0.0, 5.667, 2.007], [-2.007, 1.422, 2.007], [-2.007, 8.5, 4.015], [-6.022, 8.5, 4.015], [-2.007, 2.833, 4.015], [-4.015, 4.245, 4.015], [-4.015, 9.911, 4.015], [0.0, 4.245, 4.015], [-4.015, 5.667, 6.022], [-2.007, 7.089, 6.022], [4.015, 5.667, 6.022], [-6.022, 7.089, 6.022], [0.0, 5.667, 6.022], [-2.007, 1.422, 6.022], [-4.022, 4.236, 8.008], [-0.011, 4.238, 8.034], [-4.014, 9.932, 8.029], [-6.02, 8.525, 8.012], [-2.016, 8.505, 8.032], [-2.02, 2.821, 8.056], [-4.039, 5.699, 9.966], [-0.006, 5.67, 10.032], [-4.012, 11.393, 10.008], [-2.008, 7.05, 10.01], [-6.023, 7.125, 10.005], [1.992, 7.096, 10.094], [-4.137, 4.248, 11.931], [-3.904, 9.939, 11.953], [-5.938, 8.558, 11.99], [-0.012, 4.198, 12.072], [-2.166, 2.786, 12.156], [-2.076, 8.256, 12.13], [-0.312, 5.828, 14.032], [-3.03, 4.963, 14.12], [2.331, 6.624, 14.123], [-6.919, 7.404, 14.162], [-3.778, 10.808, 14.174], [-4.357, 8.334, 14.289], [0.4, 8.137, 14.305], [-1.017, 3.337, 14.232], [1.656, 4.204, 14.222], [-1.642, 9.641, 14.368], [-2.226, 7.267, 14.309], [-1.647, 5.283, 16.138], [-0.275, 1.404, 16.172], [1.01, 6.138, 16.233], [-4.241, 4.29, 16.29], [-3.022, 8.992, 16.367], [-5.707, 8.072, 16.399], [-6.289, 5.706, 16.196], [-2.264, 2.852, 16.292], [3.002, 4.736, 16.239], [0.319, 3.798, 16.251], [-3.686, 6.649, 16.256], [-0.94, 7.619, 16.34], [0.374, 8.088, 18.38], [-2.948, 4.772, 18.309], [-3.644, 10.882, 18.259], [0.989, 1.899, 18.354], [-2.312, 7.123, 18.359], [-1.649, 9.481, 18.35], [-0.981, 3.334, 18.396], [-0.315, 5.699, 18.279], [1.692, 4.266, 18.322], [2.382, 6.642, 18.278], [-4.993, 6.16, 18.324], [-4.321, 8.529, 18.394], [1.045, 6.174, 20.307], [-2.332, 2.872, 20.439], [-2.97, 9.009, 20.491], [-6.344, 5.706, 20.377], [-1.653, 5.24, 20.358], [-0.966, 7.597, 20.445], [-0.324, 1.469, 20.445], [0.355, 3.824, 20.405], [-5.672, 8.072, 20.404], [3.05, 4.762, 20.374], [-4.337, 4.3, 20.353], [-3.652, 6.658, 20.405], [1.699, 4.294, 22.435], [2.367, 6.647, 22.455], [-2.335, 7.109, 22.517], [-1.619, 9.468, 22.523], [-0.979, 3.329, 22.495], [-0.311, 5.704, 22.383], [-3.638, 10.903, 22.439], [1.074, 1.934, 22.483], [-4.987, 6.159, 22.404], [-4.341, 8.518, 22.509], [0.373, 8.049, 22.572], [-3.023, 4.735, 22.438]]}}, {"contact_face": "(110)", "contact_strains_percent": [-1.4, -1.6], "area_angstrom2": 45.5, "formula": "Al13As24Ga38Ni26", "electron_barrier_eV": 0.86, "hole_barrier_eV": 0.87, "interface_energy_J_per_m2": 1.0, "rough_electron_barriers_at_the_semiconductors_upper_and_lower_faces_from_the_field_in_its_middle_eV": [0.94, 0.79], "k_mesh": [4, 4, 1], "largest_force_eV_per_angstrom": 0.061, "relaxation_settled": true, "thickest_mixed_layer_angstrom": 0.0, "contact_atoms": 52, "contact_atoms_over_3.6_angstrom_from_the_semiconductors": 34, "structure_from_the_learned_potential": {"lattice_angstrom": [[4.015, 5.667, 0.0], [-4.015, 5.667, 0.0], [0.27, 1.753, 38.334]], "species": ["Ga", "Ga", "Ga", "Ni", "Ga", "Ni", "Ni", "Ni", "Ni", "Ni", "Ni", "Ga", "Ga", "Al", "Al", "Ga", "Ga", "As", "As", "Al", "Al", "As", "As", "Ga", "As", "Ga", "As", "Al", "Al", "As", "As", "Ga", "As", "Ga", "As", "Al", "Al", "As", "As", "Ga", "As", "Ga", "As", "Al", "Al", "As", "As", "Ga", "As", "Ga", "As", "As", "As", "Al", "Al", "Ga", "Ga", "As", "As", "Al", "As", "As", "Ga", "Ga", "Ga", "Ga", "Ni", "Ni", "Ni", "Ni", "Ni", "Ni", "Ni", "Ga", "Ga", "Ga", "Ga", "Ni", "Ga", "Ni", "Ga", "Ni", "Ga", "Ni", "Ga", "Ni", "Ga", "Ni", "Ga", "Ni", "Ga", "Ni", "Ga", "Ni", "Ga", "Ni", "Ga", "Ni", "Ga", "Ni", "Ga"], "cartesian_positions_angstrom": [[-0.268, 5.637, -14.33], [3.76, 5.641, -14.229], [-0.271, 8.44, -14.223], [1.744, 4.181, -14.299], [-0.256, 2.716, -14.066], [-2.242, 4.126, -14.287], [-2.28, 7.047, -14.252], [1.729, 7.045, -14.158], [-0.218, 4.364, -12.31], [-0.221, 9.849, -12.274], [-0.378, 7.058, -12.237], [-2.304, 5.546, -12.284], [1.842, 5.584, -12.232], [1.678, 2.863, -12.092], [1.839, 8.474, -12.029], [-0.045, 11.153, -10.202], [-0.011, 5.483, -10.167], [-2.008, 7.116, -10.033], [2.039, 7.074, -9.953], [-1.994, 8.53, -8.002], [2.007, 8.519, -7.987], [0.01, 9.92, -8.063], [-0.002, 4.242, -8.044], [4.015, 5.667, -6.022], [-2.007, 7.089, -6.022], [0.0, 5.667, -6.022], [2.007, 7.089, -6.022], [2.007, 2.833, -4.015], [2.007, 8.5, -4.015], [0.0, 9.911, -4.015], [0.0, 4.245, -4.015], [4.015, 5.667, -2.007], [-2.007, 7.089, -2.007], [0.0, 5.667, -2.007], [2.007, 7.089, -2.007], [-2.007, 8.5, 0.0], [2.007, 8.5, 0.0], [0.0, 9.911, 0.0], [0.0, 4.245, 0.0], [4.015, 5.667, 2.007], [-2.007, 7.089, 2.007], [0.0, 5.667, 2.007], [2.007, 7.089, 2.007], [-2.007, 8.5, 4.015], [2.007, 8.5, 4.015], [0.0, 9.911, 4.015], [0.0, 4.245, 4.015], [4.015, 5.667, 6.022], [-2.007, 7.089, 6.022], [0.0, 5.667, 6.022], [2.007, 7.089, 6.022], [-0.003, 4.096, 7.926], [-0.004, 10.014, 8.092], [1.921, 8.486, 8.052], [-1.928, 8.485, 8.051], [-0.001, 5.603, 9.763], [-0.005, 11.515, 10.105], [-1.885, 7.166, 10.126], [1.878, 7.169, 10.13], [-0.012, 7.66, 11.857], [-0.014, 4.465, 12.061], [-0.008, 10.124, 12.13], [1.985, 4.505, 13.68], [-2.007, 4.502, 13.686], [2.044, 7.34, 13.764], [-2.064, 7.336, 13.767], [-0.01, 6.184, 13.707], [-0.008, 2.976, 13.874], [-0.011, 11.598, 13.985], [1.974, 5.906, 15.801], [-1.991, 5.904, 15.804], [1.957, 3.157, 15.832], [-1.974, 3.153, 15.839], [-0.008, 7.431, 15.786], [-0.008, 4.554, 15.85], [-0.008, 10.153, 15.882], [-0.007, 1.668, 15.932], [-0.004, 5.964, 17.898], [2.001, 4.536, 17.911], [-0.006, 8.767, 17.908], [2.001, 7.357, 17.876], [-0.003, 11.607, 17.982], [-2.008, 4.534, 17.916], [-0.004, 3.106, 17.949], [-2.009, 7.355, 17.872], [-2.009, 5.949, 19.966], [0.003, 4.529, 19.976], [-2.003, 8.77, 19.952], [0.0, 7.354, 19.97], [2.01, 5.958, 19.961], [0.0, 10.192, 19.978], [2.007, 8.771, 19.968], [0.003, 1.705, 20.011], [0.001, 11.615, 22.052], [-1.998, 4.51, 22.03], [0.022, 3.131, 22.086], [-2.002, 7.355, 22.024], [0.0, 5.912, 22.032], [2.011, 4.531, 22.012], [0.003, 8.795, 22.014], [2.015, 7.375, 22.033]]}, "structure_relaxed_in_r2scan": {"lattice_angstrom": [[4.015, 5.667, 0.0], [-4.015, 5.667, 0.0], [0.249, 1.773, 38.361]], "species": ["Ga", "Ga", "Ga", "Ni", "Ga", "Ni", "Ni", "Ni", "Ni", "Ni", "Ni", "Ga", "Ga", "Al", "Al", "Ga", "Ga", "As", "As", "Al", "Al", "As", "As", "Ga", "As", "Ga", "As", "Al", "Al", "As", "As", "Ga", "As", "Ga", "As", "Al", "Al", "As", "As", "Ga", "As", "Ga", "As", "Al", "Al", "As", "As", "Ga", "As", "Ga", "As", "As", "As", "Al", "Al", "Ga", "Ga", "As", "As", "Al", "As", "As", "Ga", "Ga", "Ga", "Ga", "Ni", "Ni", "Ni", "Ni", "Ni", "Ni", "Ni", "Ga", "Ga", "Ga", "Ga", "Ni", "Ga", "Ni", "Ga", "Ni", "Ga", "Ni", "Ga", "Ni", "Ga", "Ni", "Ga", "Ni", "Ga", "Ni", "Ga", "Ni", "Ga", "Ni", "Ga", "Ni", "Ga", "Ni", "Ga"], "cartesian_positions_angstrom": [[-0.259, 5.596, -14.305], [3.769, 5.63, -14.23], [-0.259, 8.415, -14.199], [1.763, 4.164, -14.292], [-0.25, 2.686, -14.038], [-2.243, 4.102, -14.281], [-2.264, 7.016, -14.257], [1.734, 7.003, -14.217], [-0.225, 4.341, -12.274], [-0.229, 9.855, -12.264], [-0.386, 7.011, -12.248], [-2.307, 5.513, -12.274], [1.824, 5.564, -12.244], [1.689, 2.838, -12.104], [1.81, 8.431, -12.067], [-0.046, 11.158, -10.198], [0.0, 5.562, -10.149], [-2.026, 7.125, -10.018], [2.066, 7.098, -9.944], [-2.004, 8.537, -8.0], [2.013, 8.534, -7.98], [0.007, 9.922, -8.044], [-0.002, 4.268, -8.041], [4.015, 5.667, -6.022], [-2.007, 7.089, -6.022], [0.0, 5.667, -6.022], [2.007, 7.089, -6.022], [2.007, 2.833, -4.015], [2.007, 8.5, -4.015], [0.0, 9.911, -4.015], [0.0, 4.245, -4.015], [4.015, 5.667, -2.007], [-2.007, 7.089, -2.007], [0.0, 5.667, -2.007], [2.007, 7.089, -2.007], [-2.007, 8.5, 0.0], [2.007, 8.5, 0.0], [0.0, 9.911, 0.0], [0.0, 4.245, 0.0], [4.015, 5.667, 2.007], [-2.007, 7.089, 2.007], [0.0, 5.667, 2.007], [2.007, 7.089, 2.007], [-2.007, 8.5, 4.015], [2.007, 8.5, 4.015], [0.0, 9.911, 4.015], [0.0, 4.245, 4.015], [4.015, 5.667, 6.022], [-2.007, 7.089, 6.022], [0.0, 5.667, 6.022], [2.007, 7.089, 6.022], [-0.002, 4.09, 7.901], [-0.001, 10.022, 8.085], [1.92, 8.487, 8.05], [-1.924, 8.488, 8.05], [-0.005, 5.605, 9.729], [-0.003, 11.509, 10.118], [-1.887, 7.162, 10.103], [1.881, 7.159, 10.102], [0.0, 7.63, 11.83], [0.009, 4.454, 12.003], [-0.001, 10.088, 12.105], [1.992, 4.526, 13.667], [-1.998, 4.519, 13.668], [2.039, 7.359, 13.793], [-2.051, 7.358, 13.793], [-0.01, 6.147, 13.672], [-0.003, 3.032, 13.879], [-0.006, 11.566, 13.973], [1.994, 5.91, 15.827], [-1.998, 5.911, 15.825], [1.961, 3.162, 15.848], [-1.969, 3.158, 15.848], [-0.003, 7.414, 15.771], [-0.004, 4.559, 15.855], [-0.002, 10.152, 15.885], [-0.004, 1.679, 15.915], [-0.002, 5.951, 17.92], [2.005, 4.535, 17.922], [-0.009, 8.767, 17.902], [1.993, 7.356, 17.881], [-0.006, 11.625, 17.999], [-2.015, 4.538, 17.922], [-0.007, 3.102, 17.943], [-2.004, 7.353, 17.881], [-2.024, 5.946, 19.971], [-0.004, 4.531, 19.985], [-2.014, 8.775, 19.966], [-0.005, 7.36, 19.994], [2.007, 5.948, 19.968], [-0.005, 10.177, 20.002], [2.007, 8.779, 19.965], [-0.005, 1.71, 20.028], [-0.006, 11.613, 22.079], [-2.006, 4.517, 22.04], [0.026, 3.135, 22.112], [-2.0, 7.351, 22.041], [-0.006, 5.901, 22.084], [2.014, 4.535, 22.036], [0.006, 8.779, 22.093], [2.008, 7.369, 22.037]]}}], "notes_on_the_results": {"notes": ["the search could add or remove atoms at the chemical potentials given, as if from a reservoir, and the interface energy includes what that gained; had the two crystals been their only source, with pure elements left over or the alloy's proportions shifted, the same cells would give 1.19 J/m², or less if those elements reacted in turn"]}, "run_times": ["structure search with the learned potential PET-MAD, 3 runs (101 to 162 atoms): 396 to 718 s each on 16 vCPUs (AMD EPYC).", "r²SCAN relaxation in our DFT code, 3 runs (101 to 162 atoms): 109 to 274 s each on 16 vCPUs (AMD EPYC).", "r²SCAN single point in our DFT code (162 atoms): 423 s on 60 vCPUs (Intel Xeon).", "r²SCAN single point in our DFT code (159 atoms): 243 s on 60 vCPUs (Intel Xeon).", "r²SCAN single point in our DFT code (101 atoms): 157 s on 16 vCPUs (AMD EPYC)."]}